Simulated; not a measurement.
{"formula": "BaYAgTeSe2", "space_group": "Cmcm", "property": "orbital make-up of the electronic states", "method": {"name": "r²SCAN+rVV10, with Löwdin's projections of the states", "program": "our DFT code", "known_error": "In our tests on 61 crystals, our DFT code and VASP agreed within 0.05 eV on a centre and 1 point on a share nine times in ten, but another choice of orbitals often changes a share by 10 to 60% of itself, and typically moves a centre by 0.1 eV, or by 0.3 for an early metal's d and 0.7 for a metal's p."}, "notes": ["Our DFT code projects the states on free atoms' orbitals, made orthogonal by Löwdin's method, and our own script averages over energy, so counts and shares are approximate.", "A shell's centre is the mean energy of the middle 80% of its filled states, over all its element's atoms, and its marks are the means around their 10% and 90% points. Its count includes its share of the bonds, so a formally empty shell has one too.", "Energies are from the valence-band top, and states are counted down to −12 eV, or −17 for Ba 5p, Y 4d, Te 5s, Te 5p and Se 4p. A shell may have gaps between its marks, so its centre is a mean and needn't be a level. Weight in a distant band can pull a mark far out, and the centre too.", "The shares of the highest filled and the lowest empty state are means over any states that are degenerate with them. Those within 0.3 eV can differ, since a flatter band nearby can outweigh that state.", "The rest of the states lies in shells that aren't named, such as most elements' outer s, or in no orbital, as between the atoms. Most metals' empty p shells aren't projected on, so their neighbours' counts and shares take in part of that weight.", "The empty d shell of Ba is projected on for the shares, and not for the counts.", "The d shells of Ba and Y are wide enough to take in part of the neighbours' states, so their weight in the filled states can be too high.", "These states are calculated without spin–orbit coupling, which would split Ba 5p, Se 4p and Te 5p.", "The remaining notes are on the crystal's structure and ground state.", "r²SCAN+rVV10 puts Cu's and Ag's filled d levels too high, so such a compound's gap is typically 0.6 to 1.1 eV too narrow, and can close.", "With spin–orbit coupling a gap in r²SCAN+rVV10 is usually too narrow, so it needn't be nearer the real one than the gap without."], "structure": {"cell": {"a": 4.293, "b": 14.589, "c": 11.178}, "sites": [["Ag", "4c", 0, 0.4723, 0.25], ["Ba", "4c", 0, 0.772, 0.25], ["Y", "4a", 0, 0, 0], ["Te", "4c", 0, 0.0909, 0.25], ["Se", "8f", 0, 0.3703, 0.0561]], "relaxed_in": "r²SCAN+rVV10", "starting_structure": "a calculated one from the Open Quantum Materials Database"}, "values": {"filled_shells": {"Ag 4d": {"electrons_per_atom": 9.8, "centre_eV": -4.35, "lower_mark_eV": -4.8, "upper_mark_eV": -2.2}, "Ba 5p": {"electrons_per_atom": 6.0, "centre_eV": -13.39, "lower_mark_eV": -13.7, "upper_mark_eV": -12.4}, "Y 4d": {"electrons_per_atom": 1.8, "centre_eV": null, "lower_mark_eV": null, "upper_mark_eV": -1.3}, "Te 5s": {"electrons_per_atom": 1.8, "centre_eV": -10.94, "lower_mark_eV": -11.4, "upper_mark_eV": -8.9}, "Te 5p": {"electrons_per_atom": 4.9, "centre_eV": -2.4, "lower_mark_eV": -4.7, "upper_mark_eV": -0.7}, "Se 4p": {"electrons_per_atom": 5.0, "centre_eV": -2.39, "lower_mark_eV": -4.2, "upper_mark_eV": -1.1}}, "shares_within_0.3_eV_of_the_valence_band_top_percent": {"Te 5p": 51, "Se 4p": 29, "Ag 4d": 12, "Ba 5d": 4, "Y 4d": 2, "the rest": 2}, "shares_within_0.3_eV_of_the_conduction_band_bottom_percent": {"Y 4d": 50, "Ba 5d": 36, "Se 4p": 4, "Ag 4d": 2, "Te 5p": 1, "the rest": 7}, "shares_of_the_highest_filled_state_percent": {"Te 5p": 56, "Se 4p": 28, "Ag 4d": 11, "Ba 5d": 4, "the rest": 1}, "shares_of_the_lowest_empty_state_percent": {"Y 4d": 50, "Ba 5d": 37, "Ag 4d": 3, "Se 4p": 2, "Te 5p": 1, "the rest": 7}}, "ground_state": {"method": "r²SCAN+rVV10", "program": "our DFT code", "energy_above_hull_meV_per_atom": 68, "magnetic_order": "none"}, "notes_on_the_results": {"notes": ["Part of Y 4d lies far down, among the s bands, which pull its lower mark down to −10.3 eV, and can pull its centre too, which comes out at −3.16 eV, so neither is given as a value.", "The highest energy at which Ba 5p holds most of the states is −13.14 eV, and the next band begins 0.25 eV above that."]}, "run_times": {"this_property": ["Our DFT code, r²SCAN+rVV10 single point with density of states, 2 runs (12 atoms, 108 k-points, 980-point k-mesh for the density of states): 46 to 47 s each on 16 vCPUs (AMD EPYC).", "Of these, the runs added for the analysis of the shells (methods run: r²SCAN+rVV10) used 13 vCPU-minutes.", "Of these, the runs added for the analysis of the band edges (methods run: r²SCAN+rVV10) used 12 vCPU-minutes.", "A calculation may also rest on runs that weren't added for it."]}}